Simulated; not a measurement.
{"formula": "Li3LuAs2", "space_group": "P-3m1", "property": "effective masses", "method": {"name": "r²SCAN without spin–orbit coupling or phonons, as the bare bands' conductivity masses, averaged over each edge's carriers at 300 K", "program": "The DFT code and BoltzTraP2 26.3.1", "known_error": "In our tests against HSE06 with spin–orbit coupling, r²SCAN's mean masses were 8% off for the electrons of 12 semiconductors and 13% off for the holes of nine, which were mostly too light."}, "notes": ["A carrier's mass is the harmonic mean over directions.", "The distance to the next band is the least at one k-point, among the states within 0.1 eV of the edge."], "caution": "The crystal's structure or ground state is in some doubt; see the notes after the results.", "values": {"electron_mass_mₑ": 0.36, "electron_masses_by_direction_mₑ": {"in the ab plane": 0.31, "along c": 0.52}, "electron_density_of_states_mass_mₑ": 0.99, "effective_density_of_conduction_states_at_300_K_per_cm3": 2.5e+19, "conduction_bottom_at": "L", "distance_to_the_next_conduction_band_eV": 1.97, "hole_mass_mₑ": 0.31, "hole_masses_by_direction_mₑ": {"in the ab plane": 0.96, "along c": 0.13}, "hole_density_of_states_mass_mₑ": 0.49, "effective_density_of_valence_states_at_300_K_per_cm3": 8.6e+18, "valence_top_at": "Γ", "distance_to_the_next_valence_band_eV": 0.27}, "structure": {"cell": {"a": 4.176, "c": 6.671}, "sites": [["Li", "1a", 0, 0, 0], ["Li", "2d", "1/3", "2/3", 0.1497], ["Lu", "1b", 0, 0, 0.5], ["As", "2d", "1/3", "2/3", 0.7464]], "relaxed_in": "r²SCAN", "starting_structure": "a calculated one, made by putting other elements into a structure from the Materials Project or the Crystallography Open Database and relaxing it with the learned potential PET-OMat"}, "ground_state": {"method": "r²SCAN", "program": "dft", "energy_above_hull_meV_per_atom": 4, "magnetic_order": "none"}, "notes_on_the_results": {"notes": ["The remaining notes are on the crystal's structure and ground state.", "In r²SCAN, a gap as narrow as this crystal's is often half the real one, or less."]}, "run_times": {"this_property": ["r²SCAN single point with band energies, 6 runs (6 atoms, 288 k-points): from 7 s (bands at 21 k-points) to 19 s (bands at 320 k-points) on 4 vCPUs (Intel Xeon), summing to 88 s.", "BoltzTraP2, band interpolation and Boltzmann transport (6 atoms, 4 bands, 536 irreducible k-points): 52 s on 4 vCPUs (AMD EPYC).", "Together these used 9.3 vCPU-minutes."]}}